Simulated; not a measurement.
{"subject": "A step of wet etching: the Ge–Si bond of GeH(SiH₃)(OH)–SiH₃, attacked in water by H₂O₂, as an oxidant, with 3 further water molecules", "context": "The cluster is a free molecule that stands for one site of SiGe, with no lattice to hold it. The etchant is met in peroxide baths. Clusters and etchants are crossed systematically, so this needn't be a workable etch, and one step's rate isn't a film's etch rate.", "cluster_smiles": "[OH][GeH:1]([SiH3])[SiH3:2]", "etchant_smiles": "[OH:3][OH:4]", "numbered_atoms": "1 is the centre, 2 leaves it, and 3 or an atom like it attacks, and parts from 4. Protons on N, O, S and halogens are free to move, so the names are of the starting forms.", "total_charge": 0, "method": {"search": "A learned potential (OrbMol-v2), with a correction for the solvent that we fitted to DFT, searched at random for the complexes, intermediates and saddles, with protons passing directly or by way of the other molecules. It kept only paths on which the named etchant breaks the named bond, though a water may bind the centre too, and which leave the cluster's other bonds whole. So an attack by another of the molecules, on another bond or on a capping group may be faster. Most of that search ran on a quicker network that we taught to copy the potential, which then refined the lowest. A further search sought only a 1,2-shift, in which the oxidant's O binds one end of the bond, and the other end moves on to it as the oxidant splits. All structures are closed shells, so no path by way of radicals, or of the solid's own electrons and holes, was searched.", "structures_and_vibrations": "B3LYP-D4 in PySCF, in a C-PCM continuum of water with SMD's radii (but at least 2 Å for metals), then converged the lowest candidates, followed each saddle downhill to both its ends by relaxations in short steps, and gave the vibrations, by differences of its forces. Its basis is def2-SVP on H to F, and def2-TZVP on heavier atoms without the main groups' f functions, with diffuse functions on N, chalcogens and halogens. Every structure, vibration and energy here is from DFT or beyond. ", "energies": "Final energies are single points by PySCF, in the def2-TZVPD basis with density fitting, in SMD's continuum of water at 25 °C, with SMD18's radii for Br and I and at least 2 Å for each metal. Elements past Kr have def2's scalar-relativistic core potentials, and there is no other relativity, no spin–orbit coupling and no counterpoise correction. The second continuum is C-PCM, with 1.2 times the van der Waals radii (1.32 Å for H, and at least 2.4 Å for metals) and no surface tensions. The values in a vacuum are on the same structures. There most ions with two or more negative charges don't bind their last electrons, which only the basis holds in. CCSD(T) is a composite estimate of its basis limit in a vacuum, with ωB97M-V's solvation energy added: Hartree–Fock in quadruple zeta, MP2's correlation extrapolated from triple and quadruple zeta (both by PySCF), and Psi4's DLPNO-CCSD(T) less its local MP2 in triple zeta, with its normal cut-offs, but for a tight one on pairs and looser ones on triples. The bases are jun-cc-pV(n+d)Z for H, B to F and Al to Cl, cc-pwCVnZ for the d block, and aug-cc-pwCVnZ less its highest diffuse shell for the heavier p block, with core potentials from Cu on. The d block's outer cores and the heavier p block's d shells are correlated, and other cores are frozen. On 14 small reactions of ours, the local approximation was 0.014 eV (0.6% of their mean size) from canonical CCSD(T) on average, and at most 0.04 eV (3%), and bound every complex a little too weakly.", "charges_and_bond_orders": "Charges, Wiberg's bond orders (both in intrinsic atomic orbitals) and frontier levels are ωB97M-V's in SMD. Atoms are numbered by their lines in that point's own structure, and angles are in degrees.", "free_energies": "A free energy adds to each method's energy the zero-point and thermal terms of a rigid rotor and harmonic oscillator, with Grimme's free-rotor entropy for soft modes, at 1 mol/L. Each state is the lowest arrangement that was found for it, with no symmetry number or entropy of conformers, so values are for one bond. Changes of conformer and of hydrogen bonds, the moves of protons away from an intermediate's centre or within the reactants' and products' complexes, and a metal's uptake of water are all taken to be fast.", "barriers_and_rates": "The barrier is the largest rise in free energy along the path, from the separate reactants, their complex, or any intermediate that is reached before that rise's top. B3LYP-D4, with estimated thermal terms, judges which minima off the path are so reached. But where such a minimum seemed deep enough to raise the barrier, and its way in lay within about 30 kJ/mol of that top, ωB97M-V at 25 °C settles it for all methods. Every method's barrier is along the path that is lowest by ωB97M-V, which needn't be its own lowest. Rates are Eyring's, with no tunnelling or recrossing. The continuum is that of pure water at 25 °C at every temperature, which is a rough stand-in for a hot or concentrated bath, and its own entropy is counted in the energy. Bringing molecules together costs a gas's entropy here, so a barrier from the separate reactants probably grows too fast with temperature, by roughly 15 kJ/mol in 100 K, and these rates give no reliable activation energy."}, "known_errors": "These calculations missed their check against measurements, in every method. On 31 measured rates of molecules in water, ωB97M-V's barriers are 13 kJ/mol (17%) off on average, which is over a hundredfold in rate. It orders 49 of 53 clearly different pairs of molecules' rates rightly, but its differences are about as far off as the measured ones are large. Against 19 etch rates of Si, Ge and their compounds, each taken as one site's barrier, it's 27 kJ/mol (30%) off, and orders only 16 of 21 clear pairs rightly, so it doesn't predict selectivities. Its 22 activation energies are 30 kJ/mol (51%) too low on average. No molecule tested an oxidation, fluoride's attack on Si, or any bond of Si or Ge but Si–O, and nothing tested HfO₂, ZrO₂, a low-k film or any III–V compound but AlN. For bonds of Ge, ωB97M-V rightly makes SiGe slower than Si in TMAH, but with a barrier 40 kJ/mol (46%) too high. That of Ge in H₂O₂ is 57 (83%) too high, which wrongly makes it slower than Si there, though it really etches far faster. In our oxidations by peroxides, ωB97M-V is on average 14 kJ/mol (about 12% of the barrier) above CCSD(T) at 100 highest saddles whose O–O is over 1.7 Å, by up to 49, but on average level with it at 292 shorter ones. So a barrier with a long O–O is probably too high, and its choice between two mechanisms with unlike O–O lengths is unreliable. The products' complex is the lowest oxidised form that was found, which may lie further steps beyond the last saddle. In our own tests, three new searches in place of the one, with an earlier and less thorough way of following them up, moved 102 barriers by 4 kJ/mol (6%) on average, 13 of them by over 10, and by at most 26. Converging and vibrating the structures again in a triple-zeta basis on every atom moved 21 smaller cases' barriers by 1.2 kJ/mol (1.4%) on average, and by at most 4. The forces leave out the grid's response. Adding it, on a finer grid, moved 34 structures' free energies by 0.3 kJ/mol on average (0.4% of a typical barrier), and by at most 3.", "separate_reactants": {"about": "The zero of every level is the cluster alone at 1 mol/L, and the etchant together with its waters at 1 mol/L, each in the continuum.", "cluster": {"centre": "Ge2", "centre's_charge": 0.5, "centre's_neighbours": [{"atoms": "Ge2–Si4", "group": "SiH₃, which leaves", "length_ang": 2.402, "bond_order": 0.96, "charge": 0.42}, {"atoms": "Ge2–O1", "group": "OH", "length_ang": 1.845, "bond_order": 0.73, "charge": -0.89, "hydrogen_bonds_accepted": 0, "angle_from_the_leaving_atom": 108}, {"atoms": "Ge2–Si3", "group": "SiH₃", "length_ang": 2.402, "bond_order": 0.96, "charge": 0.42, "angle_from_the_leaving_atom": 115}, {"atoms": "Ge2–H6", "group": "H", "length_ang": 1.542, "bond_order": 0.95, "charge": -0.08, "angle_from_the_leaving_atom": 112}], "highest_filled_eV": -9.269, "lowest_empty_eV": 0.856}, "etchant_with_its_waters": {"molecules": "H₂O₂ + 3 H₂O", "highest_filled_eV": -10.452}}, "mechanism": "oxidation in several steps", "lowest_path_found": [{"point": "the reactants' complex", "molecules": "GeSi₂H₈O + H₂O₂ + 3 H₂O", "free_energy_at_25_C_kJ_per_mol": {"ωB97M-V": 18.8, "PBE0-D3(BJ)": 14.9, "r²SCAN-D4": 13.5, "LC-ωPBE-D3(BJ)": 19.3, "ωB97M-V in C-PCM": 17.8}, "energy_without_thermal_terms_by_ωB97M-V_kJ_per_mol": -35.0, "centre": "Ge2", "centre's_charge": 0.48, "centre's_neighbours": [{"atoms": "Ge2–Si4", "group": "SiH₃, which leaves", "length_ang": 2.4, "bond_order": 0.97, "charge": 0.42}, {"atoms": "Ge2–O1", "group": "OH", "length_ang": 1.851, "bond_order": 0.7, "charge": -0.81, "hydrogen_bonds_accepted": 2, "angle_from_the_leaving_atom": 106}, {"atoms": "Ge2–Si3", "group": "SiH₃", "length_ang": 2.394, "bond_order": 0.98, "charge": 0.44, "angle_from_the_leaving_atom": 117}, {"atoms": "Ge2–H11", "group": "H", "length_ang": 1.546, "bond_order": 0.94, "charge": -0.08, "angle_from_the_leaving_atom": 112}]}, {"point": "saddle 1", "what": "Between the two ends of its descents, Si4–O6 forms, H10 moves from O9 to O1 and H24 moves from O6 to O9.", "unstable_mode_per_cm": "606i", "that_mode_mostly_changes": ["O1–H10", "O9–H10"], "free_energy_at_25_C_kJ_per_mol": {"ωB97M-V": 84.4, "PBE0-D3(BJ)": 74.5, "r²SCAN-D4": 63.6, "LC-ωPBE-D3(BJ)": 83.9, "ωB97M-V in C-PCM": 83.4}, "energy_without_thermal_terms_by_ωB97M-V_kJ_per_mol": 31.9, "centre": "Ge2", "centre's_charge": 0.42, "centre's_neighbours": [{"atoms": "Ge2–Si4", "group": "SiH₃(O), which leaves", "length_ang": 2.408, "bond_order": 0.93, "charge": 0.51}, {"atoms": "Ge2–O1", "group": "OH", "length_ang": 1.893, "bond_order": 0.65, "charge": -0.78, "hydrogen_bonds_accepted": 1, "angle_from_the_leaving_atom": 118}, {"atoms": "Ge2–Si3", "group": "SiH₃", "length_ang": 2.404, "bond_order": 0.98, "charge": 0.43, "angle_from_the_leaving_atom": 114}, {"atoms": "Ge2–H11", "group": "H", "length_ang": 1.547, "bond_order": 0.95, "charge": -0.08, "angle_from_the_leaving_atom": 110}], "other_changing_bonds": [{"atoms": "O1–H10", "length_ang": 1.279, "bond_order": 0.36}, {"atoms": "Si4–O6", "length_ang": 2.135, "bond_order": 0.23}, {"atoms": "O6–H24", "length_ang": 1.401, "bond_order": 0.27}, {"atoms": "O9–H10", "length_ang": 1.149, "bond_order": 0.48}, {"atoms": "O9–H24", "length_ang": 1.077, "bond_order": 0.57}]}, {"point": "intermediate 1", "what": "an intermediate with the bond whole", "molecules": "GeSi₂H₁₀O₃ + 3 H₂O", "free_energy_at_25_C_kJ_per_mol": {"ωB97M-V": 54.1, "PBE0-D3(BJ)": 61.9, "r²SCAN-D4": 57.5, "LC-ωPBE-D3(BJ)": 78.7, "ωB97M-V in C-PCM": 53.8}, "energy_without_thermal_terms_by_ωB97M-V_kJ_per_mol": -4.1, "centre": "Ge2", "centre's_charge": 0.12, "centre's_neighbours": [{"atoms": "Ge2–Si4", "group": "SiH₃(O), which leaves", "length_ang": 2.964, "bond_order": 0.34, "charge": 0.87}, {"atoms": "Ge2–O1", "group": "OH₂", "length_ang": 2.075, "bond_order": 0.48, "charge": -0.69, "hydrogen_bonds_accepted": 0, "angle_from_the_leaving_atom": 94}, {"atoms": "Ge2–Si3", "group": "SiH₃", "length_ang": 2.448, "bond_order": 1.0, "charge": 0.36, "angle_from_the_leaving_atom": 131}, {"atoms": "Ge2–H11", "group": "H", "length_ang": 1.589, "bond_order": 0.95, "charge": -0.12, "angle_from_the_leaving_atom": 132}]}, {"point": "saddle 2", "what": "Between the two ends of its descents, Ge2–Si4 breaks.", "unstable_mode_per_cm": "155i", "that_mode_mostly_changes": ["Ge2–Si4"], "free_energy_at_25_C_kJ_per_mol": {"ωB97M-V": 87.0, "PBE0-D3(BJ)": 85.4, "r²SCAN-D4": 69.1, "LC-ωPBE-D3(BJ)": 108.2, "ωB97M-V in C-PCM": 84.7}, "energy_without_thermal_terms_by_ωB97M-V_kJ_per_mol": 29.1, "centre": "Ge2", "centre's_charge": 0.24, "centre's_neighbours": [{"atoms": "Ge2–Si4", "group": "SiH₃(O), which leaves", "length_ang": 2.627, "bond_order": 0.57, "charge": 0.77}, {"atoms": "Ge2–O1", "group": "OH₂", "length_ang": 2.023, "bond_order": 0.51, "charge": -0.69, "hydrogen_bonds_accepted": 0, "angle_from_the_leaving_atom": 127}, {"atoms": "Ge2–Si3", "group": "SiH₃", "length_ang": 2.43, "bond_order": 0.99, "charge": 0.4, "angle_from_the_leaving_atom": 117}, {"atoms": "Ge2–H11", "group": "H", "length_ang": 1.568, "bond_order": 0.95, "charge": -0.1, "angle_from_the_leaving_atom": 113}]}, {"point": "intermediate 2", "what": "an intermediate with the bond broken and nothing in its place", "molecules": "GeSiH₆O + SiH₄O₂ + 3 H₂O", "free_energy_at_25_C_kJ_per_mol": {"ωB97M-V": 49.9, "PBE0-D3(BJ)": 59.2, "r²SCAN-D4": 50.9, "LC-ωPBE-D3(BJ)": 76.7, "ωB97M-V in C-PCM": 44.6}, "energy_without_thermal_terms_by_ωB97M-V_kJ_per_mol": -6.3, "centre": "Ge2", "centre's_charge": 0.02, "centre's_neighbours": [{"atoms": "Ge2–Si4", "group": "SiH₃(O), which leaves", "length_ang": 4.395, "bond_order": 0, "charge": 1.01}, {"atoms": "Ge2–O1", "group": "OH₂", "length_ang": 2.083, "bond_order": 0.48, "charge": -0.69, "hydrogen_bonds_accepted": 0, "angle_from_the_leaving_atom": 104}, {"atoms": "Ge2–Si3", "group": "SiH₃", "length_ang": 2.453, "bond_order": 1.02, "charge": 0.35, "angle_from_the_leaving_atom": 76}, {"atoms": "Ge2–H11", "group": "H", "length_ang": 1.588, "bond_order": 0.95, "charge": -0.11, "angle_from_the_leaving_atom": 163}]}, {"point": "saddle 3", "what": "Between the two ends of its descents, Ge2–O6 forms and O5–O6 breaks.", "unstable_mode_per_cm": "377i", "that_mode_mostly_changes": ["O5–O6", "Ge2–O6"], "free_energy_at_25_C_kJ_per_mol": {"ωB97M-V": 81.9, "PBE0-D3(BJ)": 87.4, "r²SCAN-D4": 61.5, "LC-ωPBE-D3(BJ)": 122.4, "ωB97M-V in C-PCM": 77.0}, "energy_without_thermal_terms_by_ωB97M-V_kJ_per_mol": 34.1, "centre": "Ge2", "centre's_charge": 0.06, "centre's_neighbours": [{"atoms": "Ge2–Si4", "group": "SiH₃(O), which leaves", "length_ang": 4.877, "bond_order": 0, "charge": 1.02}, {"atoms": "Ge2–O1", "group": "OH₂", "length_ang": 2.057, "bond_order": 0.49, "charge": -0.69, "hydrogen_bonds_accepted": 0, "angle_from_the_leaving_atom": 91}, {"atoms": "Ge2–Si3", "group": "SiH₃", "length_ang": 2.458, "bond_order": 1.01, "charge": 0.33, "angle_from_the_leaving_atom": 84}, {"atoms": "Ge2–O6", "group": "OH(O)", "length_ang": 2.685, "bond_order": 0.14, "charge": -0.4, "hydrogen_bonds_accepted": 0, "angle_from_the_leaving_atom": 21}, {"atoms": "Ge2–H11", "group": "H", "length_ang": 1.599, "bond_order": 0.93, "charge": -0.15, "angle_from_the_leaving_atom": 179}], "other_changing_bonds": [{"atoms": "O5–O6", "length_ang": 1.582, "bond_order": 0.88}]}, {"point": "the products' complex", "molecules": "GeSi₂H₈O₂ + 4 H₂O", "free_energy_at_25_C_kJ_per_mol": {"ωB97M-V": -430.2, "PBE0-D3(BJ)": -412.6, "r²SCAN-D4": -425.2, "LC-ωPBE-D3(BJ)": -423.5, "ωB97M-V in C-PCM": -431.0}, "energy_without_thermal_terms_by_ωB97M-V_kJ_per_mol": -492.5, "centre": "Ge2", "centre's_charge": 0.99, "centre's_neighbours": [{"atoms": "Ge2–Si4", "group": "SiH₃(O), which leaves", "length_ang": 3.197, "bond_order": 0, "charge": 1.01}, {"atoms": "Ge2–O1", "group": "OH", "length_ang": 1.809, "bond_order": 0.77, "charge": -0.85, "hydrogen_bonds_accepted": 1}, {"atoms": "Ge2–Si3", "group": "SiH₃", "length_ang": 2.394, "bond_order": 0.95, "charge": 0.44}, {"atoms": "Ge2–O6", "group": "O(Si)", "length_ang": 1.831, "bond_order": 0.67, "charge": -0.97, "hydrogen_bonds_accepted": 1}, {"atoms": "Ge2–H11", "group": "H", "length_ang": 1.536, "bond_order": 0.92, "charge": -0.08}]}], "barrier": {"at_25_C_kJ_per_mol": {"ωB97M-V": 87.0, "PBE0-D3(BJ)": 87.4, "r²SCAN-D4": 69.1, "LC-ωPBE-D3(BJ)": 122.4, "ωB97M-V in C-PCM": 84.7}, "range_over_the_methods_kJ_per_mol": 53.3, "that_range_as_percent_of_ωB97M-V's_barrier": 61, "by_ωB97M-V_it_runs": "from the separate reactants to saddle 2", "its_parts_by_ωB97M-V_kJ_per_mol": {"energy_in_a_vacuum": -28.0, "the_continuum": 57.1, "zero_point_energy": 4.5, "thermal_enthalpy": -1.2, "minus_T_times_entropy": 54.6}, "the_same_rise_by_the_structures'_B3LYP-D4_kJ_per_mol": 86.0}, "rates": [{"celsius": 25, "barrier_by_ωB97M-V_kJ_per_mol": 87.0, "log10_of_the_rate_per_second_with_1_mol_per_L_of_etchant": {"ωB97M-V": -2.5, "PBE0-D3(BJ)": -2.5, "r²SCAN-D4": 0.7, "LC-ωPBE-D3(BJ)": -8.6, "ωB97M-V in C-PCM": -2.0}, "log10_of_the_dilute_rate_constant_from_the_separate_reactants_by_ωB97M-V_L_per_mol_s": -2.5}, {"celsius": 80, "barrier_by_ωB97M-V_kJ_per_mol": 97.6, "log10_of_the_rate_per_second_with_1_mol_per_L_of_etchant": {"ωB97M-V": -1.6, "PBE0-D3(BJ)": -1.4, "r²SCAN-D4": 1.1, "LC-ωPBE-D3(BJ)": -6.6, "ωB97M-V in C-PCM": -1.2}}], "net_reaction": {"about": "That bond's reaction with the neutral reagent, between separate molecules in the continuum with no explicit water, each at 1 mol/L but for water, which is pure. The path's own products may differ from these, as by taking up water. Against eight measured equilibria, ωB97M-V's net reactions are 28 kJ/mol (109%) too favourable for the four in which HF replaces a borate's OH, and 6 (47%) off on average for the rest.", "smiles": "OO + [OH][GeH]([SiH3])[SiH3] >> O + [OH][GeH]([SiH3])[O][SiH3]", "free_energy_at_25_C_kJ_per_mol": {"ωB97M-V": -447.1, "PBE0-D3(BJ)": -425.2, "r²SCAN-D4": -437.4, "LC-ωPBE-D3(BJ)": -440.9, "CCSD(T)": -454.3, "ωB97M-V in C-PCM": -446.5}, "energy_without_thermal_terms_by_ωB97M-V_kJ_per_mol": -462.8}, "other_saddles_or_held_points": {"about": "These are the structures' own B3LYP-D4 energies, with no thermal terms, above the reactants' complex. None is on the paths above.", "list": [{"between": ["the products' complex", "intermediate 2"], "is_a_saddle": true, "energy_kJ_per_mol": 65.4, "changing_bonds_ang": ["Ge–O 2.74", "O–O 1.60"]}, {"between": ["the reactants' complex", "an intermediate with the bond whole"], "is_a_saddle": true, "energy_kJ_per_mol": 68.6, "changing_bonds_ang": ["Si–O 1.97", "O–H 1.44", "O–H 1.22", "O–H 1.19", "O–H 1.06"]}, {"between": ["the products' complex", "an intermediate with the bond whole"], "is_a_saddle": true, "energy_kJ_per_mol": 77.8, "changing_bonds_ang": ["Ge–Si 2.62", "Ge–O 2.70", "O–O 1.56", "O–H 1.02"]}, {"between": ["the reactants' complex", "the products' complex"], "is_a_saddle": true, "energy_kJ_per_mol": 91.4, "changing_bonds_ang": ["Ge–Si 2.54", "Ge–O 2.61", "O–O 1.67", "O–H 1.56", "O–H 1.04", "O–H 1.02", "O–H 1.49"]}, {"between": ["intermediate 2", "an intermediate with the bond whole"], "is_a_saddle": true, "energy_kJ_per_mol": 93.9, "changing_bonds_ang": ["O–H 1.39", "Ge–Si 2.85", "O–H 1.08"]}, {"between": ["the products' complex", "an adduct"], "is_a_saddle": true, "energy_kJ_per_mol": 123.7, "changing_bonds_ang": ["Ge–Si 2.48", "Ge–O 2.06", "Si–O 2.43", "O–O 1.62", "O–H 1.07", "O–H 1.42"]}]}, "starts_in_the_search": 15064, "series": ["Ge(SiH₃)–SiH₃, with H or OH on the centre, in which what changes is the number of OH groups on the centre", "GeH(SiH₃)(OH)–SiH₃ with each etchant"], "structures_ang": {"the separate cluster": ["O -0.062 -1.923 1.148", "Ge 0.509 -0.267 0.570", "Si -1.205 1.333 1.089", "Si 1.058 -0.444 -1.761", "H -0.868 -2.200 0.685", "H 1.766 -0.060 1.440", "H -2.443 0.994 0.341", "H -0.759 2.695 0.695", "H -1.500 1.316 2.546", "H -0.163 -0.792 -2.533", "H 1.589 0.853 -2.253", "H 2.079 -1.503 -1.968"], "the reactants' complex": ["O 0.504 0.281 0.360", "Ge 1.215 1.381 -0.947", "Si 1.950 -0.220 -2.567", "Si -0.557 2.856 -1.614", "O -2.371 -0.961 1.101", "O -1.828 -0.962 -0.236", "O 1.465 -2.096 1.224", "O -0.968 -3.018 2.051", "O -1.164 1.261 2.287", "H 0.073 0.775 1.102", "H 2.385 2.140 -0.279", "H 2.897 -1.173 -1.933", "H 2.624 0.472 -3.694", "H 0.774 -0.967 -3.080", "H -1.650 2.065 -2.232", "H -0.049 3.845 -2.599", "H -1.086 3.572 -0.425", "H 1.795 -2.575 0.449", "H -0.949 -0.506 -0.112", "H -0.947 -3.084 3.018", "H 1.182 -1.210 0.878", "H -0.051 -2.744 1.787", "H -1.911 -1.748 1.521", "H -1.735 0.536 1.941", "H -1.596 2.080 1.999"], "saddle 1": ["O 1.597 -0.722 -0.742", "Ge 0.232 -1.620 0.215", "Si -1.315 -2.371 -1.464", "Si -0.816 -0.439 2.033", "O -0.173 2.467 2.166", "O 0.090 1.345 1.290", "O 0.405 0.494 -2.792", "O -1.116 1.927 -1.063", "O 2.427 1.147 0.547", "H 2.138 0.230 -0.083", "H 1.035 -2.821 0.768", "H -2.168 -3.439 -0.880", "H -2.184 -1.252 -1.903", "H -0.591 -2.919 -2.640", "H -1.420 -1.775 2.494", "H -2.082 0.297 1.785", "H -0.064 -0.101 3.273", "H 3.015 0.860 1.265", "H -0.178 1.069 -2.228", "H 1.227 -0.285 -1.563", "H 0.977 1.106 -3.280", "H -0.701 1.730 -0.180", "H -2.011 1.559 -1.006", "H 1.455 1.332 0.971", "H 0.219 2.182 3.013"], "intermediate 1": ["O 0.208 0.457 -1.700", "Ge -0.466 2.028 -0.524", "Si -2.576 2.175 -1.758", "Si 0.199 0.689 2.036", "O 1.139 -1.466 3.169", "O 0.584 -0.163 3.513", "O -0.906 -1.866 -0.920", "O 2.665 -0.289 -1.091", "O 1.581 -2.327 0.377", "H 1.177 0.254 -1.508", "H 0.330 3.068 -1.423", "H -3.291 3.440 -1.408", "H -3.504 1.063 -1.394", "H -2.461 2.146 -3.247", "H 1.510 0.782 1.368", "H -0.312 1.904 2.702", "H -0.780 -0.214 1.400", "H 0.687 -2.266 -0.021", "H -1.651 -1.745 -0.308", "H -1.230 -2.473 -1.604", "H 2.376 -1.033 -0.502", "H -0.265 -0.388 -1.464", "H 3.076 0.357 -0.495", "H 1.459 -2.059 1.309", "H 0.449 -2.073 3.496"], "saddle 2": ["O 1.463 -0.685 -1.115", "Ge 0.147 -1.479 0.201", "Si -1.144 -2.799 -1.379", "Si -1.197 -0.213 2.069", "O -0.052 2.262 2.444", "O 0.038 1.002 1.657", "O 0.107 0.718 -2.823", "O -0.665 2.302 -0.780", "O 2.559 1.139 0.440", "H 2.012 -0.012 -0.607", "H 1.181 -2.513 0.770", "H -1.968 -3.794 -0.640", "H -2.069 -1.931 -2.156", "H -0.285 -3.536 -2.347", "H -1.218 -1.654 2.536", "H -2.423 -0.013 1.251", "H -1.491 0.431 3.395", "H 3.274 0.832 1.018", "H -0.231 1.367 -2.149", "H 0.990 -0.155 -1.842", "H 0.645 1.238 -3.439", "H -0.401 1.814 0.030", "H -1.621 2.434 -0.690", "H 1.753 1.145 1.003", "H 0.595 2.098 3.154"], "intermediate 2": ["O 0.252 -0.232 2.070", "Ge 1.072 -1.550 0.681", "Si -0.961 -2.918 0.591", "Si -0.786 -0.384 -3.127", "O -0.389 0.594 -1.795", "O 1.056 0.677 -1.690", "O 1.387 2.947 -0.034", "O 1.994 1.727 2.336", "O -1.648 0.975 0.674", "H 0.920 0.501 2.247", "H 1.776 -2.388 1.832", "H -0.664 -4.232 -0.057", "H -1.619 -3.229 1.897", "H -2.013 -2.278 -0.256", "H -2.264 -0.345 -3.102", "H -0.227 0.215 -4.357", "H -0.255 -1.748 -2.916", "H 0.516 3.371 0.020", "H 1.259 -0.034 -0.998", "H 1.262 2.197 -0.655", "H -2.479 0.476 0.663", "H 1.803 2.335 3.067", "H 1.789 2.236 1.509", "H -0.516 0.233 1.621", "H -1.264 0.852 -0.222"], "saddle 3": ["O -0.416 -0.680 1.752", "Ge -0.767 -2.021 0.233", "Si 1.611 -2.362 -0.287", "Si -0.436 1.543 -3.080", "O -1.787 1.410 -2.084", "O -1.484 0.108 -1.238", "O -1.789 2.958 0.223", "O 1.293 -1.565 3.596", "O 0.489 1.664 0.991", "H 0.212 -1.010 2.457", "H -0.871 -3.200 1.308", "H 2.527 -2.572 0.879", "H 1.798 -3.546 -1.182", "H 2.171 -1.195 -1.034", "H 0.797 1.625 -2.263", "H -0.362 0.390 -4.005", "H -0.667 2.807 -3.818", "H -1.897 2.512 -0.646", "H -2.200 -0.475 -1.557", "H -1.700 3.901 0.015", "H -0.300 2.198 0.715", "H 1.949 -2.127 3.150", "H 0.871 -2.150 4.246", "H -0.067 0.214 1.441", "H 1.024 1.572 0.187"], "the products' complex": ["O 1.576 -0.687 -0.759", "Ge 0.282 -1.820 -0.195", "Si -1.163 -2.531 -1.966", "Si -0.865 -0.614 2.534", "O 0.375 3.049 1.037", "O -0.773 -0.796 0.896", "O 0.435 1.050 -2.519", "O -1.358 1.579 -0.534", "O 2.346 1.148 1.138", "H 2.091 0.451 0.483", "H 1.015 -2.818 0.713", "H -2.102 -3.541 -1.421", "H -1.909 -1.347 -2.453", "H -0.351 -3.119 -3.057", "H -1.704 -1.683 3.132", "H -1.482 0.705 2.810", "H 0.488 -0.672 3.144", "H 2.359 0.695 1.995", "H -0.294 1.274 -1.883", "H 1.230 -0.080 -1.466", "H -0.004 0.628 -3.274", "H -0.790 2.184 0.003", "H -1.282 0.724 -0.061", "H 1.116 2.392 1.093", "H 0.762 3.828 0.609"]}, "run_times": ["search by a learned potential (OrbMol-v2) plus a model of solvation, 3 runs (25 atoms): 346 to 576 s each on 32 vCPUs (AMD EPYC).", "convergence of saddles, with the descents to their ends, by B3LYP-D4 in C-PCM water, in PySCF, 15 runs (25 atoms): 179 to 2,780 s each on 8 vCPUs (AMD EPYC, Intel Xeon).", "relaxation of the lowest candidates by B3LYP-D4 in C-PCM water, in PySCF, 4 runs (25 atoms): 360 to 603 s each on 8 vCPUs (AMD EPYC).", "vibrations by B3LYP-D4 in C-PCM water, in PySCF, 8 runs (13 to 25 atoms): 101 to 951 s each on 16 vCPUs (AMD EPYC, Intel Xeon).", "def2-TZVPD single points in PySCF, in four functionals in SMD water, and in ωB97M-V also in C-PCM and a vacuum, 20 runs (3 to 25 atoms): 18 to 1,094 s each on 4 vCPUs (AMD EPYC, Intel Xeon).", "search by a learned potential (OrbMol-v2) plus a model of solvation, 4 runs (12 to 13 atoms): 15 to 167 s each on 16 vCPUs (AMD EPYC).", "relaxation of the lowest candidates by B3LYP-D4 in C-PCM water, in PySCF, 5 runs (3 to 13 atoms): 17 to 219 s each on 4 vCPUs (AMD EPYC).", "vibrations by B3LYP-D4 in C-PCM water, in PySCF, 4 runs (3 to 13 atoms): 7 to 249 s each on 4 vCPUs (AMD EPYC, Intel Xeon).", "search by a learned potential (OrbMol-v2) plus a model of solvation, 2 runs (3 to 4 atoms): 10 to 60 s each on 4 vCPUs (AMD EPYC)."]}